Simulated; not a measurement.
{"formula": "TaPdSi", "space_group": "Pnma", "property": "relaxed structure and formation energy", "method": {"name": "r²SCAN", "program": "dft", "known_error": "On alloys and other crystals with few anions or none in our tests, it missed measured formation enthalpies by 0.05 eV per atom and volumes by 1.5% on average. Its competing phases and elements may have used any of our builds. Put on one zero, their energies agreed within 0.13 meV per atom in nine of ten, but about one magnetic run in fifty ended in another state."}, "notes": ["A learned potential took the relaxation's first steps, and DFT finished it. No distortion of lower symmetry was looked for, except any that an order of spins or orbitals brings, so the crystal may be unstable against one.", "The values with spin–orbit coupling rest on a further run, with no atom moved. All the others leave it out.", "The hull is built from a list of measured and predicted phases of these elements, in the same method. Most of those were relaxed by a learned potential and then loosely by DFT, which in a few left the potential's cell as it was.", "In our tests the cohesive energies of 22 transition metals missed by 0.4 eV per atom on average, and a compound carries its elements' errors in proportion.", "The states at the Fermi level are averaged over about 0.1 eV.", "The formation energy is relative to bcc Ta, fcc Pd (ferromagnetic in r²SCAN, unlike the real metal; the moments lower that metal by about 10 meV per Pd atom) and diamond Si.", "Our list of phases has no other structure of this formula, so none was compared."], "structure": {"cell": {"a": 6.441, "b": 3.733, "c": 7.45}, "sites": [["Ta", "4c", 0.0271, 0.25, 0.1609], ["Pd", "4c", 0.1481, 0.25, 0.5642], ["Si", "4c", 0.2697, 0.25, 0.8687]], "relaxed_in": "r²SCAN", "before_relaxation": {"source": "a calculated one from the Alexandria database", "space_group": "Pnma", "cell": {"a": 6.474, "b": 3.762, "c": 7.502}, "sites": [["Ta", "4c", 0.0268, 0.25, 0.1612], ["Pd", "4c", 0.1489, 0.25, 0.5641], ["Si", "4c", 0.2692, 0.25, 0.8687]]}}, "values": {"formation_energy_eV_per_atom": -0.628, "energy_above_hull_meV_per_atom": 35, "cohesive_energy_eV_per_atom": 6.2, "band_gap_eV": 0.0, "states_at_fermi_level_per_eV_per_atom": 0.52, "unenhanced_sommerfeld_coefficient_mJ_per_K2_per_mol_of_atoms": 1.22, "density_g_per_cm3": 11.7, "volume_Å3_per_atom": 14.92, "magnetic_order": "none", "formation_energy_with_spin_orbit_eV_per_atom": -0.625, "band_gap_with_spin_orbit_eV": 0.0, "states_at_fermi_level_with_spin_orbit_per_eV_per_atom": 0.52, "dimensions_of_bonding": 3, "is_polar": false, "nearest_neighbours_Å": {"Pd–Si": 2.4, "Ta–Si": 2.68}, "neighbours": {"Ta": "5 Si (3 at 2.68 and 2 at 2.76 Å), 6 Pd at 2.89 to 3.10 Å and 4 Ta (2 at 3.06 and 2 at 3.48 Å)", "Pd": "4 Si (1 at 2.40, 2 at 2.43 and 1 at 2.49 Å), 2 Pd at 2.83 Å and 6 Ta at 2.89 to 3.10 Å [distorted cuboctahedron]", "Si": "4 Pd (1 at 2.40, 2 at 2.43 and 1 at 2.49 Å) and 5 Ta (3 at 2.68 and 2 at 2.76 Å)"}, "shortest_distances_of_other_pairs_Å": {"Si–Si": 3.67}, "lowest_mixture_of_other_formulas": [{"formula": "Ta5Si3", "space_group": "I4/mcm", "share_of_atoms": 0.508, "formation_energy_eV_per_atom": -0.669, "structure_is_from": "the Materials Project"}, {"formula": "Pd2Si", "space_group": "P-62m", "share_of_atoms": 0.429, "formation_energy_eV_per_atom": -0.683, "structure_is_from": "the Materials Project"}, {"formula": "TaPd3", "space_group": "I4/mmm", "share_of_atoms": 0.064, "formation_energy_eV_per_atom": -0.481, "structure_is_from": "the Materials Project"}], "energy_above_that_mixture_meV_per_atom": 35}, "notes_on_the_results": {"notes": ["The relaxed crystal is itself among the listed phases, one built by analogy with a form of TaPtSi.", "No lower state came from starting with parallel or opposed spins."]}, "run_times": {"relaxation_and_ground_state": ["The learned potential PET-MAD, first guess at the structure, which DFT may not use (12 atoms): 16 s on 4 vCPUs (AMD EPYC).", "r²SCAN single point, 9 runs (12 atoms): from 11 s (168 k-points, spin-polarised, light settings) to 47 s (500 k-points) on 4 vCPUs, summing to 4.3 min.", "r²SCAN single point, 3 runs (spin-polarised, light settings): from 7 s (12 atoms, 168 k-points) to 19 s (24 atoms, 96 k-points) on 16 vCPUs, summing to 36 s.", "r²SCAN relaxation (12 atoms, 224 k-points, 5 steps): 11 s on 16 vCPUs (Intel Xeon).", "r²SCAN single point with band energies (12 atoms, 270 k-points, bands at 230 k-points): 13 s on 16 vCPUs (AMD EPYC).", "r²SCAN single point with density of states (12 atoms, 108 k-points, 864-point k-mesh for the density of states): 8 s on 16 vCPUs (AMD EPYC).", "r²SCAN+SOC single point with density of states (12 atoms, 108 k-points, 864-point k-mesh for the density of states): 53 s on 16 vCPUs (Intel Xeon).", "Together these used 51 vCPU-minutes."]}}